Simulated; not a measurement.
{"formula": "Ca2Au6Ge3", "space_group": "P-62m", "property": "plasma frequency and Fermi velocity", "method": {"name": "r²SCAN", "program": "Our DFT code and BoltzTraP2 26.3.1", "known_error": "In our tests on 28 metals, its plasma frequencies missed the measured ones by 13% in the median and were mostly too high, most of all in the magnets Fe and FeSn, at 1.7 and 2.6 times the measured."}, "notes": ["BoltzTraP2 interpolated the bands from 209 irreducible k-points. The sums over the Fermi surface are at 300 K, without spin–orbit coupling. The plasma frequency is Drude's, unscreened. All electrons are taken to have one mean free path λ, which isn't calculated. Correlations that make electrons heavier are left out."], "structure": {"cell": {"a": 7.697, "c": 4.44}, "sites": [["Ca", "2c", "1/3", "2/3", 0], ["Au", "3f", 0.2122, 0, 0], ["Au", "3g", 0.6867, 0, 0.5], ["Ge", "3g", 0.3643, 0, 0.5]], "relaxed_in": "r²SCAN", "starting_structure": "a calculated one from the Alexandria database"}, "values": {"plasma_frequency_eV": 3.77, "rms_fermi_velocity_1e5_m_per_s": 5.42, "resistivity_times_mean_free_path_1e-16_ohm_m2": 21.8, "lowest_plasma_frequency_eV": 2.94, "highest_plasma_frequency_eV": 5.04, "resistivity_times_mean_free_path_along_best_axis_1e-16_ohm_m2": 13.4, "resistivity_times_mean_free_path_along_worst_axis_1e-16_ohm_m2": 31.8}, "ground_state": {"method": "r²SCAN", "program": "our DFT code", "energy_above_hull_meV_per_atom": 26, "magnetic_order": "none"}, "repeats": [{"of": "a sum over the Fermi surface", "report": ["Fermi surface at 300 K, on the structure that our DFT code relaxed, by BoltzTraP2 on VASP's bands in r²SCAN without spin–orbit coupling.", "The plasma frequency is 2.95 eV in the ab plane and 5.05 along c, with a root mean square of 3.79. The root-mean-square velocity is 5.42 × 10⁵ m/s. On its own k-mesh and at 300 K, this sum has 0.39 states per eV and atom at the Fermi level.", "With one mean free path for all electrons, the resistivity times that path is 31.6 × 10⁻¹⁶ Ω m² in the ab plane and 13.4 along c, with a harmonic mean of 21.7.", "Each run chooses its own uniform k-mesh, which here has 3,024 points, so part of any difference from another run may be the mesh's."], "run_times": {"this_calculation": ["BoltzTraP2, band interpolation and Boltzmann transport, 3 runs (11 atoms): from 8 s (6 bands, 42 irreducible k-points) to 9 s (7 bands, 209 irreducible k-points) on 4 vCPUs, summing to 26 s."]}}], "notes_on_the_results": {"notes": ["The plasma frequency is 2.94 eV in the ab plane and 5.04 along c, with a root mean square of 3.77. On their own k-mesh, these sums have 0.38 states per eV and atom at the Fermi level.", "The resistivity times λ is 31.8 × 10⁻¹⁶ Ω m² in the ab plane and 13.4 along c, with a harmonic mean of 21.8."]}, "run_times": {"this_property": ["Our DFT code, r²SCAN single point with band energies (11 atoms, 225 k-points, bands at 42 k-points): 38 s on 4 vCPUs (AMD EPYC).", "Our DFT code, r²SCAN single point with band energies, 4 runs (11 atoms, 225 k-points): from 14 s (bands at 96 k-points) to 39 s (bands at 320 k-points) on 16 vCPUs (AMD EPYC), summing to 1.9 min.", "BoltzTraP2, band interpolation and Boltzmann transport, 3 runs (11 atoms): from 9 s (7 bands, 96 irreducible k-points) to 10 s (7 bands, 209 irreducible k-points) on 4 vCPUs (AMD EPYC), summing to 29 s.", "Together these used 35 vCPU-minutes."]}}